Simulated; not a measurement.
{"formula": "Pr3NiGa10", "space_group": "Pmmm", "property": "optical response and colour of a metal", "method": {"name": "r²SCAN", "program": "our DFT code", "known_error": "In our tests on 21 metals, its reflectance near 633 nm missed the measured one by 4 percentage points in the median, but by 19 to 28 in copper, TiN and AuAl₂, and in an earlier test by 38 in VN."}, "notes": ["The spectrum is that of independent particles, without local fields or spin–orbit coupling. The free electrons' damping isn't calculated, but taken as 0.1 eV. The transitions between bands are smeared by 0.1 eV, and their lifetimes, which would smooth peaks and dips, are left out.", "A reflectance is a flat surface's at normal incidence, and the colour is that of its mirror reflection in daylight. They and ε are means over polarisations. The film is free-standing and has that mean ε, and the sunlight is AM1.5G. The sphere is far smaller than the wavelength, and a value for a range is a mean over photon energy. The dip is the lowest clear local minimum from 390 to 750 nm, and its place is only rough.", "The 4f electrons of Pr are held in the core, so every transition from or to them is missing.", "The lowest plasmon is taken as the first energy at which ε₁ rises through zero with an ε₂ under 2, or under 5 if that zero is sharp. The strongest peak of energy loss can lie far higher. Over 8 eV ε₁ often grazes zero, so the plasmon can be many eV wide, and another zero could have counted. Its energy hasn't been tested against measurement.", "The remaining notes are on the crystal's structure and ground state.", "Pr is calculated as trivalent, with its 4f electrons held in the core, so their moment and levels are left out. Its PAW file is pslibrary's, regenerated with an added f projector that was set by agreement with VASP."], "structure": {"cell": {"a": 4.263, "b": 4.282, "c": 15.202}, "sites": [["Pr", "1a", 0, 0, 0], ["Pr", "2s", 0.5, 0, 0.2518], ["Ni", "1d", 0.5, 0, 0.5], ["Ga", "2q", 0, 0, 0.4161], ["Ga", "2r", 0, 0.5, 0.1583], ["Ga", "2r", 0, 0.5, 0.3177], ["Ga", "2t", 0.5, 0.5, 0.0809], ["Ga", "2t", 0.5, 0.5, 0.4159]], "relaxed_in": "r²SCAN", "starting_structure": "a calculated one from the Materials Project"}, "values": {"unscreened_plasma_energy_of_free_electrons_eV": 3.58, "least_unscreened_plasma_energy_over_polarisations_eV": 2.12, "polarisation_of_plasmon_and_onset": "along a", "lowest_plasmon_eV": 14.02, "interband_onset_eV": null, "reflectance_percent": {"450 nm": 52, "550 nm": 55, "633 nm": 57, "650 nm": 56}, "permittivity_at_633_nm": {"ε1": 4.2, "ε2": 28}, "dip_in_reflectance": {"wavelength_nm": 460, "reflectance_percent": 52}, "interband_ε2": {"0.5 eV": 38, "0.75 eV": 30, "1 eV": 31, "1.25 eV": 30, "1.5 eV": 28, "2 eV": 27, "3 eV": 22, "5 eV": 9.2}, "colour_CIELAB": {"L*": 79, "a*": 1, "b*": 2, "C*": 3}, "sunlight_absorbed_by_an_opaque_piece_percent": 43, "daylight_through_a_10_nm_film_percent": 19, "width_of_hyperbolic_range_eV": 0.0, "absorption_of_a_small_sphere_in_water_um2_per_um3": {"400 to 700 nm": 11, "700 to 1350 nm": 4.2}, "mean_interband_ε2_from_800_to_2500_nm": 31}, "ground_state": {"method": "r²SCAN", "program": "our DFT code", "energy_above_hull_meV_per_atom": 0, "magnetic_order_without_4f_moments": "none"}, "notes_on_the_results": {"notes": ["The free electrons' plasma energy is 3.58 eV (4.1 along a, 4.1 along b and 2.1 along c). The plasmon is given for light polarised along a, where the crystal conducts best. That polarisation's ε₁ first rises through zero at 0.72 eV, but with an ε₂ of 34 that is too damped to count as a plasmon. The lowest zero that is sharp, or has little loss, is the plasmon at 14.02 eV.", "For light polarised along a, the ε₂ of the transitions between bands is already over 1 at 0.3 eV, the lowest energy that is looked at, so no onset is given. A clear window, in which it stays under 1 just above the plasmon, is looked for only where the plasmon lies under 5 eV.", "At 633 nm, depending on the polarisation, it reflects 57% along a, 58% along b and 55% along c, a contrast of 2 points by the unrounded values.", "The absorption of a small sphere of it in water has no strong, clear peak between 0.5 and 5 eV, but rises to 57 μm² per μm³ by 5 eV. The sphere's plasmon needs ε₁ near −3.5 and a small ε₂.", "From 2.00 eV to 2.48 eV, ε₁ is negative for one polarisation and positive for another, and that is the widest of several such stretches. But to count as hyperbolic it has to be larger in size than ε₂ in both, and no such range is 0.05 eV wide. Within that stretch it comes nearest at 2.20 eV, where ε is −1.7 + 22i along a, −0.06 + 23i along b and 3.5 + 25i along c."]}, "run_times": {"this_property": ["Our DFT code, r²SCAN single point with independent-particle optics (14 atoms, 196 k-points, 100 empty bands): 74 min on 4 vCPUs (AMD EPYC)."]}}